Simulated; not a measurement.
{"formula": "Y3CuGa3Ge2", "space_group": "P-62m", "property": "orbital make-up of the electronic states", "method": {"name": "r²SCAN, with Löwdin's projections of the states", "program": "our DFT code", "known_error": "In our tests on 61 crystals, our DFT code and VASP agreed within 0.05 eV on a centre and 1 point on a share nine times in ten, but another choice of orbitals often changes a share by 10 to 60% of itself, and typically moves a centre by 0.1 eV, or by 0.3 for an early metal's d and 0.7 for a metal's p."}, "notes": ["Our DFT code projects the states on free atoms' orbitals, made orthogonal by Löwdin's method, and our own script averages over energy, so counts and shares are approximate.", "A shell's centre is the mean energy of the middle 80% of its filled states, over all its element's atoms, and its marks are the means around their 10% and 90% points. Its count includes its share of the bonds, so a formally empty shell has one too.", "Energies are from the Fermi level, and states are counted down to −12 eV, or −17 for Y 4d, Ga 4s, Ga 4p, Ge 4s and Ge 4p. A shell may have gaps between its marks, so its centre is a mean and needn't be a level. Weight in a distant band can pull a mark far out, and the centre too.", "Densities of states are of both spins, and are converged to about 5%, except beside narrow peaks and in dips. Those at the Fermi level are averaged over about 0.1 eV, so beside a steep edge they take in its tail.", "The rest of the states lies in shells that aren't named, such as most elements' outer s, or in no orbital, as between the atoms. Most metals' empty p shells aren't projected on, so their neighbours' counts and shares take in part of that weight.", "The d shell of Y is wide enough to take in part of the neighbours' states, so its weight in the filled states and at the Fermi level can be too high."], "structure": {"cell": {"a": 7.021, "c": 4.131}, "sites": [["Y", "3f", 0.3988, 0, 0], ["Cu", "1a", 0, 0, 0], ["Ga", "3g", 0.7674, 0, 0.5], ["Ge", "2d", "1/3", "2/3", 0.5]], "relaxed_in": "r²SCAN", "starting_structure": "a calculated one from the Alexandria database"}, "values": {"filled_shells": {"Y 4d": {"electrons_per_atom": 2.2, "centre_eV": -2.68, "lower_mark_eV": -7.6, "upper_mark_eV": -0.4}, "Cu 3d": {"electrons_per_atom": 9.7, "centre_eV": -3.74, "lower_mark_eV": -4.3, "upper_mark_eV": -2.9}, "Ga 4s": {"electrons_per_atom": 1.1, "centre_eV": -6.61, "lower_mark_eV": -9.9, "upper_mark_eV": -1.7}, "Ga 4p": {"electrons_per_atom": 2.2, "centre_eV": -3.49, "lower_mark_eV": -8.4, "upper_mark_eV": -0.9}, "Ge 4s": {"electrons_per_atom": 1.3, "centre_eV": -8.88, "lower_mark_eV": -10.3, "upper_mark_eV": -4.5}, "Ge 4p": {"electrons_per_atom": 2.9, "centre_eV": -2.9, "lower_mark_eV": -6.1, "upper_mark_eV": -1.1}}, "states_at_the_fermi_level_per_eV_per_atom": 0.35, "mean_states_per_eV_per_atom_in_ranges_from_the_fermi_level": {"−1.5 to 0 eV": 0.35, "−0.3 to 0 eV": 0.41, "0 to 0.3 eV": 0.33, "0 to 1.5 eV": 0.45}, "shares_at_the_fermi_level_percent": {"Y 4d": 52, "Ga 4p": 18, "Ge 4p": 15, "Ga 4s": 6, "Cu 3d": 4, "Ge 4s": 1, "the rest": 4}, "states_at_the_fermi_level_per_eV_per_atom_of_its_element": {"Y 4d": 0.55, "Cu 3d": 0.14, "Ga 4s": 0.06, "Ga 4p": 0.19, "Ge 4s": 0.017, "Ge 4p": 0.24}}, "ground_state": {"method": "r²SCAN", "program": "our DFT code", "energy_above_hull_meV_per_atom": 59, "magnetic_order": "none"}, "notes_on_the_results": {"notes": ["Within 1.5 eV of the Fermi level the density of states, per eV and atom and averaged over about 0.1 eV, is highest (0.67) at +1.25 eV. Within 1.5 eV of the Fermi level it is lowest (0.27) at −0.90 eV."]}, "run_times": {"this_property": ["Our DFT code, r²SCAN single point with density of states (9 atoms, 324 k-points, 1,936-point k-mesh for the density of states): 22 s on 16 vCPUs (AMD EPYC)."]}}